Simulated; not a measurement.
{"formula": "K2CdI2Br2", "space_group": "Ama2", "property": "electric field gradients and quadrupole couplings", "method": {"name": "r²SCAN+rVV10", "program": "dft", "known_error": "In our tests on 74 crystals, 83 quadrupole couplings of various elements lay typically 10% from the measured ones, and within 25% four times in five, though small ones can be far off."}, "notes": ["The gradients are for atoms at rest. Vzz is the tensor's principal value of largest size. A coupling is the size of eQVzz/h, for the isotope's tabulated quadrupole moment Q (Stone, IAEA, INDC(NDS)-0833, 2021). A site's number counts its element's sites in the structure's order.", "Spin–orbit coupling is left out, which can move the gradients at and beside I. In our tests it moved some heavy elements' by next to nothing, and Bi's in Bi₂Se₃ by over half.", "The remaining notes are on the crystal's structure and ground state.", "The gap of a halide in r²SCAN+rVV10 is typically 25 to 35% too narrow, by our tests.", "With spin–orbit coupling a gap in r²SCAN+rVV10 is usually too narrow, so it needn't be nearer the real one than the gap without."], "structure": {"cell": {"a": 11.311, "b": 11.184, "c": 8.238}, "sites": [["K", "4a", 0, 0, 0], ["K", "4b", 0.25, 0.1907, 0.4626], ["Cd", "4b", 0.25, 0.2804, 0.9608], ["I", "8c", 0.0483, 0.291, 0.1547], ["Br", "4b", 0.25, 0.0701, 0.8164], ["Br", "4b", 0.25, 0.4427, 0.7319]], "relaxed_in": "r²SCAN+rVV10", "starting_structure": "a calculated one, made by putting other elements into a structure from the Materials Project or the Crystallography Open Database and relaxing it with the learned potential PET-OMat"}, "values": {"sites": {"K1": {"Vzz_1e21_V_per_m2": -0.92, "asymmetry": 0.21, "isotope": "39K", "quadrupole_coupling_size_MHz": 1.35, "highest_NQR_line_MHz": 0.679}, "K2": {"Vzz_1e21_V_per_m2": -1.16, "asymmetry": 0.31, "isotope": "39K", "quadrupole_coupling_size_MHz": 1.7, "highest_NQR_line_MHz": 0.862}, "Cd": {"Vzz_1e21_V_per_m2": 1.03, "asymmetry": 0.72}, "I": {"Vzz_1e21_V_per_m2": 31.8, "asymmetry": 0.18, "isotope": "127I", "quadrupole_coupling_size_MHz": 529, "highest_NQR_line_MHz": 158}, "Br1": {"Vzz_1e21_V_per_m2": 20.7, "asymmetry": 0.09, "Vzz_axis": "towards a neighbouring Cd", "isotope": "79Br", "quadrupole_coupling_size_MHz": 154, "highest_NQR_line_MHz": 77.3}, "Br2": {"Vzz_1e21_V_per_m2": 19.0, "asymmetry": 0.22, "Vzz_axis": "towards a neighbouring Cd", "isotope": "79Br", "quadrupole_coupling_size_MHz": 141, "highest_NQR_line_MHz": 71.3}}}, "ground_state": {"method": "r²SCAN+rVV10", "program": "dft", "energy_above_hull_meV_per_atom": 11, "magnetic_order": "none"}, "notes_on_the_results": {"notes": ["By Löwdin's projections, Br1's p orbital along the axis of Vzz holds 1.81 electrons, and the two across it 1.94 each on average; Br2's p orbital along the axis of Vzz holds 1.81 electrons, and the two across it 1.95 each on average. These counts move charge from anions to cations, so they compare only between sites with like neighbours, and to about 0.03 electron. In our tests an imbalance of under 0.2 electron followed the gradient poorly."]}, "run_times": {"this_property": ["r²SCAN+rVV10 single point with electric field gradients (14 atoms, 96 k-points): 34 s on 16 vCPUs (Intel Xeon).", "r²SCAN+rVV10 single point (14 atoms, 96 k-points): 31 s on 16 vCPUs (Intel Xeon).", "Together these used 17 vCPU-minutes."]}}